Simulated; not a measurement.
{"formula": "NaPtF6", "space_group": "R-3", "property": "a calculation that gave no result", "of": {"calculation": "magnetocrystalline anisotropy", "settings": {"functional": "r2SCAN", "self-consistent": false}}, "method": {"name": "magnetocrystalline anisotropy, for the crystal as relaxed in r²SCAN", "program": "dft"}, "notes": ["The remaining notes are on the crystal's structure and ground state.", "The ground state's two gaps alone don't show whether spin–orbit coupling has inverted the bands.", "Without a U, r²SCAN can turn an insulating oxide or halide with moments into a metal.", "The magnetic orders were compared without spin–orbit coupling, which is strong on Pt, and can change which is lowest.", "r²SCAN can give a metal moments that are too large, or that the real one lacks, and can choose the wrong order."], "caution": "The crystal's structure or ground state is in some doubt; see the notes after the results.", "structure": {"cell": {"a": 5.179, "c": 14.702}, "sites": [["Na", "3a", 0, 0, 0], ["Pt", "3b", 0, 0, 0.5], ["F", "18f", -0.0067, 0.293, 0.5757]], "relaxed_in": "r²SCAN", "starting_structure": "a calculated one, made by putting other elements into a structure from the Materials Project or the Crystallography Open Database and relaxing it with the learned potential PET-OMat"}, "ground_state": {"method": "r²SCAN", "program": "dft", "energy_above_hull_meV_per_atom": 0, "magnetic_order": "ferromagnetic", "kind_of_order_is_decided_in_this_method": false}, "notes_on_the_results": {"notes": ["The anisotropy is not settled, since the spins' response to spin–orbit coupling could not be solved.", "The remaining notes are on the crystal's structure and ground state.", "The magnetic order is undecided, since the lowest states are too close to rank with confidence.", "The Pt ions lie on a symmetry axis and, by a rough count from the net moment, may have their d level partly filled. Uniform strains that split it led to no clearly lower state, but no run started from a Jahn–Teller distortion that alternates from ion to ion. So r²SCAN could have missed a gap that needs such a distortion, or an order of the orbitals or charges.", "Spin–orbit coupling takes the ground state's largest spin moment from 0.39 to 0.21 μB."]}, "run_times": {"this_calculation": ["r²SCAN single point with force-theorem magnetic anisotropy, stopped by an error (8 atoms, 7×7×7 k-mesh, spin-polarised): 37 s on 16 vCPUs (Intel Xeon)."]}}